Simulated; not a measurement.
{"material": "Pnma Ru₄Si₃(001) on Fm-3m ZrB₁₂(100)", "family": "joints between two conductors", "design": {"substrate": "ZrB12", "film": "Ru4Si3", "fit": 1}, "method": "One abrupt interface between two stoichiometric slabs in vacuum, at 0 K, with the film strained to the substrate. Indices are on the axes of each space group's standard setting. Each crystal was relaxed beforehand in r²SCAN+rVV10 in VASP. The learned potential PET-MAD ranked its faces and endings, and with D3 chose the arrangement, and but for magnetic metals and some other magnets set the film's thinning and inner displacements and each slab's far face, which DFT holds as they are. r²SCAN+rVV10 in our DFT code (PAW, 480 eV, dipole correction) relaxed up to 6 Å on each side of the interface, and the same atoms of each slab alone, for up to three pairs of endings. The values are those of the pair with the highest work of separation less the cost of its two cuts, which is the potential's less what the bare slabs gain in DFT.", "check_against_measurements": {"summary": "The works were compared with published values for 30 pairs. The 6 pairs of solid elements, whose values rest on estimated surface energies, were 0.27 J/m² off (root mean square), but the 24 of a metal on a carbide, nitride or boride, mostly measured as liquid drops and then raised by 28% (the median by which the solid metals' calculated surface energies exceed their liquids' measured surface tensions), were 1.3 J/m² too high on average, and their differences hardly beat predicting none (1.15 against 1.26 J/m²). The work functions of 41 faces, nearly all of elements, were 0.31 eV off, and 0.11 eV too low on average. Works between other compounds, and the distance, are unchecked. About a fifth of the library was added after this comparison: most of its magnets, ordered alloys and semimetals, every crystal of over 24 atoms, and those with Pr, Nd or a noble gas.", "properties": {"work of separation": {"bar": "missed, with an error in a change of 1.18 J/m², against a bar of 0.45 and 1.44 for predicting no change", "least_change_taken_as_resolved": "1.45 J/m²"}, "contact potential": {"bar": "missed, with an error in a change of 0.41 eV, against a bar of 0.30 and 0.82 for predicting no change", "least_change_taken_as_resolved": "0.45 eV"}}}, "warnings": ["Only those faces of Ru₄Si₃ that have small cells were tried, so it may have one of lower energy.", "Nothing tests how far the two crystals would react in time, or whether this interface could be grown. Other faces, endings or oxygen contents can give very different values."], "substrate": {"formula": "ZrB12", "space_group": "Fm-3m", "lattice_lengths_A": [7.388, 7.388, 7.388], "face": "(100)", "cells_in_the_ending": 1, "outer_planes_before_relaxing": "B₄, B₄ at 1.2 Å, ZrB₄ at 2.4 Å", "on_the_relaxed_bare_face": "each element's outermost atom lies at a depth of 0.0 Å for B and 2.5 Å for Zr", "bare_work_function_eV": 4.86}, "film": {"formula": "Ru4Si3", "space_group": "Pnma", "lattice_lengths_A": [5.172, 4.007, 17.111], "face": "(001)", "cells_in_the_ending": 1, "outer_planes_before_relaxing": "RuSi, Ru at 1.0 Å, Si at 1.5 Å, Ru at 2.3 Å", "on_the_relaxed_bare_face": "each element's outermost atom lies at a depth of 0.0 Å for Si and 0.1 Å for Ru", "note": "The lattice lengths are the unstrained crystal's, and the bare levels the strained film's.", "bare_work_function_eV": 4.55}, "fit": "4 cells of Ru₄Si₃(001) on 3 of ZrB₁₂(100), with [100] along [011], in 81.9 Å² and 229 atoms; the film is strained by +1.0% and −2.2% in the plane and +0.9% along its normal", "values": {"work_of_separation_J_per_m2": 3.43, "shortest_distance_across_A": 1.98, "contact_potential_eV": -0.32}, "standard_errors": {"work_of_separation_J_per_m2": 0.09, "contact_potential_eV": 0.32, "shortest_distance_across_A": 0.02}, "definitions": {"work_of_separation_J_per_m2": "The energy to part the interface into two relaxed slabs, with the film still strained.", "shortest_distance_across_A": "The shortest distance between an atom of the substrate and one of the film.", "contact_potential_eV": "The film's work function less the substrate's, on the bare faces that join.", "standard_errors": "Rough allowances for tied endings, a field in a slab, charge in r²SCAN's bands or a semimetal's gap on the k-mesh. They aren't statistical, and leave out the method's own error."}, "search": ["the learned potential PET-MAD, with D3's dispersion, relaxed 48 placings of 6 pairs of endings, and has a work of separation of 3.83 J/m² for this one", "ZrB₁₂ ends, before relaxing and in one cell of its face, in B₄, B₄ at 1.2 Å, ZrB₄ at 2.4 Å", "Ru₄Si₃ ends, before relaxing and in one cell of its face, in RuSi, Ru at 1.0 Å, Si at 1.5 Å, Ru at 2.3 Å"], "other_endings": ["in the same DFT with Ru₄Si₃ ending in RuSi, RuSi at 1.1 Å, RuSi at 2.4 Å, which ranks 0.12 J/m² behind: contact potential −0.21 eV and work of separation 3.31 J/m², with a bare work function of 4.65 eV for Ru₄Si₃ and Si–B nearest across (its joined cell's furthest atom, of Ru, moved 0.53 Å)", "in the same DFT with ZrB₁₂ ending in ZrB₄, B₄ at 1.3 Å, B₄ at 2.4 Å, which ranks 0.17 J/m² behind: contact potential +0.32 eV and work of separation 3.26 J/m², with a bare work function of 4.22 eV for ZrB₁₂ and Ru–B nearest across (its joined cell's furthest atom, of B, moved 0.53 Å)", "another pair of endings ties with the first, in this ranking or in the potential's alone, so its values could have come first"], "bonding": "shortest distance across 1.98 Å (Si–B, the film's atom first); contacts within 1.17 times their covalent radii and 0.7 Å of both atoms' shortest: Si–B 9.8 per nm² at 1.98–2.14 Å, Ru–B 36.6 per nm² at 2.09–2.66 Å", "structure": {"cell_A": [[5.224, 0.0, 0.0], [0.0, 15.673, 0.0], [0.0, 0.0, 40.32]], "symbols": "Zr B B B B B B B B B B B B Zr B B B B B B B B B B B B Zr B B B B B B B B B B B B Zr B B B B B B B B B B B B Zr B B B B B B B B B B B B Zr B B B B B B B B B B B B Zr B B B B B B B B B B B B Zr B B B B B B B B B B B B Zr B B B B B B B B B B B B Si Ru Ru Si Si Ru Ru Si Ru Ru Si Ru Ru Si Si Ru Ru Si Si Ru Ru Si Ru Ru Si Ru Ru Si Si Ru Ru Si Si Ru Ru Si Ru Ru Si Ru Ru Si Si Ru Ru Si Si Ru Ru Si Ru Ru Si Ru Ru Si Si Ru Ru Si Si Ru Ru Si Ru Ru Si Ru Ru Si Si Ru Ru Si Si Ru Ru Si Ru Ru Si Ru Ru Si Si Ru Ru Si Si Ru Ru Si Ru Ru Si Ru Ru Si Si Ru Ru Si Si Ru Ru Si Ru Ru Si Ru Ru Si", "substrate_atoms": 117, "positions_from_the_learned_potential_A": [[2.65, 2.56, 7.07], [3.68, 0.27, 6.64], [2.03, 0.07, 6.86], [5.17, 3.16, 6.92], [4.97, 1.53, 6.63], [0.92, 0.89, 7.88], [4.32, 4.31, 7.87], [0.99, 4.24, 7.79], [4.39, 0.84, 8.11], [1.73, 1.7, 9.17], [3.52, 3.49, 9.16], [1.74, 3.48, 9.14], [3.52, 1.71, 9.27], [0.01, 0.0, 10.42], [0.86, 2.62, 10.43], [4.4, 2.65, 10.45], [2.58, 0.82, 10.45], [2.6, 4.37, 10.43], [3.5, 3.5, 11.7], [1.73, 1.73, 11.7], [3.5, 1.73, 11.7], [1.73, 3.5, 11.7], [4.3, 4.38, 12.89], [0.9, 0.92, 12.98], [4.3, 0.82, 12.89], [0.87, 4.35, 12.92], [2.53, 2.82, 14.16], [3.36, 15.52, 14.16], [1.67, 15.42, 14.18], [5.11, 3.44, 14.11], [5.08, 1.76, 14.12], [0.88, 0.94, 15.22], [4.3, 4.37, 15.4], [0.83, 4.3, 15.29], [4.38, 0.67, 15.42], [1.72, 1.75, 16.42], [3.5, 3.37, 16.54], [1.63, 3.42, 16.46], [3.55, 1.67, 16.56], [2.65, 7.78, 7.07], [3.68, 5.5, 6.64], [2.03, 5.3, 6.86], [5.17, 8.38, 6.92], [4.97, 6.75, 6.63], [0.92, 6.11, 7.88], [4.32, 9.53, 7.87], [0.99, 9.46, 7.79], [4.39, 6.06, 8.11], [1.73, 6.93, 9.17], [3.52, 8.72, 9.16], [1.74, 8.71, 9.14], [3.52, 6.93, 9.27], [0.01, 5.23, 10.42], [0.86, 7.85, 10.43], [4.4, 7.87, 10.45], [2.58, 6.05, 10.45], [2.6, 9.59, 10.43], [3.5, 8.72, 11.7], [1.73, 6.95, 11.7], [3.5, 6.95, 11.7], [1.73, 8.72, 11.7], [4.37, 9.6, 12.86], [0.85, 6.15, 12.91], [4.32, 6.14, 12.92], [0.92, 9.53, 12.98], [2.59, 7.81, 13.92], [3.42, 5.3, 14.18], [1.73, 5.31, 14.18], [5.1, 8.75, 14.19], [5.18, 7.03, 14.22], [0.82, 6.06, 15.52], [4.56, 9.88, 15.55], [1.05, 9.49, 15.28], [4.26, 6.19, 15.52], [1.61, 6.77, 16.97], [3.68, 9.15, 16.75], [1.96, 8.45, 16.29], [3.4, 7.27, 16.59], [2.65, 13.01, 7.07], [3.68, 10.72, 6.64], [2.03, 10.52, 6.86], [5.17, 13.6, 6.92], [4.97, 11.97, 6.63], [0.92, 11.34, 7.88], [4.32, 14.76, 7.87], [0.99, 14.69, 7.79], [4.39, 11.29, 8.11], [1.73, 12.15, 9.17], [3.52, 13.94, 9.16], [1.74, 13.93, 9.14], [3.52, 12.15, 9.27], [0.01, 10.45, 10.42], [0.86, 13.07, 10.43], [4.4, 13.1, 10.45], [2.58, 11.27, 10.45], [2.6, 14.81, 10.43], [3.5, 13.95, 11.7], [1.73, 12.17, 11.7], [3.5, 12.17, 11.7], [1.73, 13.95, 11.7], [4.32, 14.72, 12.93], [0.92, 11.28, 12.82], [4.38, 11.38, 12.93], [0.84, 14.85, 12.78], [2.65, 12.98, 13.87], [3.52, 10.45, 14.15], [1.83, 10.55, 14.13], [0.29, 13.94, 14.1], [0.28, 12.24, 14.07], [0.86, 11.31, 15.51], [4.22, 14.46, 15.2], [0.63, 14.94, 15.59], [4.38, 11.6, 15.19], [1.82, 12.62, 16.31], [4.49, 14.17, 16.93], [1.21, 14.13, 17.05], [3.59, 12.85, 16.09], [4.44, 2.52, 33.69], [1.68, 2.52, 33.65], [3.53, 4.47, 32.61], [0.77, 4.47, 32.67], [2.59, 2.51, 31.43], [5.19, 2.51, 31.3], [1.78, 4.47, 30.37], [4.57, 4.47, 29.97], [3.4, 2.51, 29.14], [0.79, 2.52, 28.68], [1.99, 4.47, 27.91], [4.39, 4.47, 27.41], [2.54, 2.51, 26.46], [5.22, 2.51, 26.38], [3.38, 4.46, 25.19], [0.9, 4.47, 25.09], [4.3, 2.51, 24.1], [1.82, 2.52, 24.01], [5.16, 4.45, 22.82], [2.65, 4.45, 22.76], [0.8, 2.52, 21.77], [3.22, 2.52, 21.23], [4.37, 4.53, 20.51], [1.75, 4.46, 20.0], [0.63, 2.52, 19.32], [3.69, 2.56, 18.66], [0.12, 4.84, 17.34], [2.56, 4.53, 17.88], [4.44, 6.44, 33.69], [1.68, 6.43, 33.65], [3.53, 8.39, 32.61], [0.77, 8.39, 32.67], [2.59, 6.43, 31.43], [5.19, 6.43, 31.3], [1.78, 8.39, 30.37], [4.57, 8.39, 29.97], [3.4, 6.43, 29.14], [0.79, 6.43, 28.68], [1.99, 8.39, 27.91], [4.39, 8.39, 27.41], [2.54, 6.43, 26.46], [5.22, 6.43, 26.38], [3.38, 8.38, 25.19], [0.9, 8.39, 25.09], [4.3, 6.43, 24.1], [1.82, 6.44, 24.01], [0.01, 8.37, 22.86], [2.64, 8.4, 22.81], [0.82, 6.39, 21.81], [3.2, 6.41, 21.35], [4.4, 8.29, 20.62], [1.77, 8.38, 20.27], [0.49, 6.45, 19.35], [3.32, 6.47, 18.68], [0.14, 8.3, 17.9], [2.49, 8.55, 18.2], [4.44, 10.35, 33.69], [1.68, 10.35, 33.65], [3.53, 12.31, 32.61], [0.77, 12.31, 32.67], [2.59, 10.35, 31.43], [5.19, 10.35, 31.3], [1.78, 12.31, 30.37], [4.57, 12.31, 29.97], [3.4, 10.35, 29.14], [0.79, 10.35, 28.68], [1.99, 12.31, 27.91], [4.39, 12.31, 27.41], [2.54, 10.35, 26.46], [5.22, 10.35, 26.38], [3.38, 12.3, 25.19], [0.9, 12.31, 25.09], [4.3, 10.35, 24.1], [1.82, 10.36, 24.01], [5.22, 12.34, 22.83], [2.65, 12.31, 22.77], [0.78, 10.36, 21.8], [3.27, 10.36, 21.4], [4.41, 12.39, 20.56], [1.79, 12.27, 20.06], [0.71, 10.3, 19.28], [3.62, 10.31, 18.97], [0.04, 12.38, 17.7], [2.78, 12.14, 17.97], [4.44, 14.27, 33.69], [1.68, 14.27, 33.65], [3.53, 0.56, 32.61], [0.77, 0.56, 32.67], [2.59, 14.27, 31.43], [5.19, 14.27, 31.3], [1.78, 0.55, 30.37], [4.57, 0.55, 29.97], [3.4, 14.27, 29.14], [0.79, 14.27, 28.68], [1.99, 0.55, 27.91], [4.39, 0.55, 27.41], [2.54, 14.26, 26.46], [5.22, 14.27, 26.38], [3.38, 0.55, 25.19], [0.9, 0.56, 25.09], [4.3, 14.27, 24.1], [1.82, 14.28, 24.01], [5.2, 0.56, 22.81], [2.66, 0.58, 22.76], [0.85, 14.29, 21.77], [3.24, 14.29, 21.36], [4.4, 0.54, 20.52], [1.79, 0.59, 20.03], [0.56, 14.24, 19.32], [3.36, 14.29, 18.72], [0.11, 0.42, 17.55], [2.55, 0.57, 17.89]], "relaxed_positions_A": [[2.65, 2.56, 7.07], [3.68, 0.27, 6.64], [2.03, 0.07, 6.86], [5.17, 3.16, 6.92], [4.97, 1.53, 6.63], [0.92, 0.89, 7.88], [4.32, 4.31, 7.87], [0.99, 4.24, 7.79], [4.39, 0.84, 8.11], [1.73, 1.7, 9.17], [3.52, 3.49, 9.16], [1.74, 3.48, 9.14], [3.52, 1.71, 9.27], [0.01, 0.0, 10.42], [0.86, 2.62, 10.43], [4.4, 2.65, 10.45], [2.58, 0.82, 10.45], [2.6, 4.37, 10.43], [3.5, 3.5, 11.7], [1.73, 1.73, 11.7], [3.5, 1.73, 11.7], [1.73, 3.5, 11.7], [4.31, 4.37, 12.89], [0.88, 0.9, 12.94], [4.27, 0.85, 12.92], [0.9, 4.34, 12.93], [2.55, 2.69, 14.28], [3.35, 15.56, 14.18], [1.68, 15.5, 14.2], [5.15, 3.45, 14.12], [5.14, 1.76, 14.13], [0.83, 0.91, 15.33], [4.31, 4.33, 15.42], [0.87, 4.31, 15.31], [4.31, 0.75, 15.41], [1.63, 1.76, 16.51], [3.5, 3.38, 16.56], [1.63, 3.43, 16.49], [3.49, 1.67, 16.58], [2.65, 7.78, 7.07], [3.68, 5.5, 6.64], [2.03, 5.3, 6.86], [5.17, 8.38, 6.92], [4.97, 6.75, 6.63], [0.92, 6.11, 7.88], [4.32, 9.53, 7.87], [0.99, 9.46, 7.79], [4.39, 6.06, 8.11], [1.73, 6.93, 9.17], [3.52, 8.72, 9.16], [1.74, 8.71, 9.14], [3.52, 6.93, 9.27], [0.01, 5.23, 10.42], [0.86, 7.85, 10.43], [4.4, 7.87, 10.45], [2.58, 6.05, 10.45], [2.6, 9.59, 10.43], [3.5, 8.72, 11.7], [1.73, 6.95, 11.7], [3.5, 6.95, 11.7], [1.73, 8.72, 11.7], [4.34, 9.58, 12.9], [0.88, 6.14, 12.9], [4.33, 6.13, 12.91], [0.91, 9.54, 12.94], [2.62, 7.85, 13.99], [3.45, 5.28, 14.19], [1.76, 5.31, 14.18], [5.17, 8.71, 14.17], [5.2, 7.0, 14.21], [0.87, 6.08, 15.54], [4.45, 9.76, 15.48], [0.97, 9.53, 15.37], [4.3, 6.14, 15.53], [1.56, 6.76, 17.03], [3.58, 8.89, 16.58], [1.82, 8.44, 16.36], [3.52, 7.12, 16.7], [2.65, 13.01, 7.07], [3.68, 10.72, 6.64], [2.03, 10.52, 6.86], [5.17, 13.6, 6.92], [4.97, 11.97, 6.63], [0.92, 11.34, 7.88], [4.32, 14.76, 7.87], [0.99, 14.69, 7.79], [4.39, 11.29, 8.11], [1.73, 12.15, 9.17], [3.52, 13.94, 9.16], [1.74, 13.93, 9.14], [3.52, 12.15, 9.27], [0.01, 10.45, 10.42], [0.86, 13.07, 10.43], [4.4, 13.1, 10.45], [2.58, 11.27, 10.45], [2.6, 14.81, 10.43], [3.5, 13.95, 11.7], [1.73, 12.17, 11.7], [3.5, 12.17, 11.7], [1.73, 13.95, 11.7], [4.33, 14.76, 12.9], [0.92, 11.31, 12.86], [4.38, 11.36, 12.88], [0.86, 14.82, 12.83], [2.62, 12.97, 13.92], [3.49, 10.52, 14.15], [1.82, 10.5, 14.15], [0.17, 13.92, 14.11], [0.14, 12.24, 14.08], [0.89, 11.39, 15.47], [4.22, 14.52, 15.28], [0.7, 14.85, 15.6], [4.39, 11.55, 15.35], [1.78, 12.63, 16.32], [4.49, 14.17, 17.01], [1.26, 14.15, 17.14], [3.56, 12.84, 16.19], [4.43, 2.52, 33.79], [1.68, 2.52, 33.75], [3.53, 4.48, 32.72], [0.76, 4.48, 32.78], [2.58, 2.52, 31.54], [5.18, 2.52, 31.41], [1.78, 4.48, 30.48], [4.57, 4.48, 30.08], [3.4, 2.52, 29.25], [0.78, 2.52, 28.79], [1.98, 4.48, 28.02], [4.38, 4.47, 27.52], [2.54, 2.51, 26.56], [5.21, 2.52, 26.48], [3.37, 4.47, 25.3], [0.9, 4.48, 25.2], [4.29, 2.51, 24.21], [1.81, 2.52, 24.11], [5.14, 4.45, 22.92], [2.65, 4.46, 22.89], [0.78, 2.52, 21.87], [3.11, 2.53, 21.22], [4.35, 4.5, 20.63], [1.72, 4.48, 20.01], [0.54, 2.52, 19.45], [3.63, 2.54, 18.71], [0.14, 4.94, 17.3], [2.55, 4.53, 17.9], [4.43, 6.44, 33.79], [1.68, 6.44, 33.75], [3.53, 8.4, 32.72], [0.76, 8.4, 32.78], [2.58, 6.43, 31.54], [5.18, 6.44, 31.41], [1.78, 8.39, 30.48], [4.57, 8.39, 30.08], [3.4, 6.44, 29.25], [0.78, 6.44, 28.79], [1.98, 8.39, 28.02], [4.38, 8.39, 27.52], [2.54, 6.43, 26.56], [5.21, 6.43, 26.48], [3.37, 8.39, 25.3], [0.9, 8.4, 25.2], [4.29, 6.43, 24.21], [1.81, 6.44, 24.11], [-0.02, 8.37, 22.95], [2.62, 8.4, 22.89], [0.79, 6.4, 21.9], [3.12, 6.39, 21.36], [4.38, 8.31, 20.7], [1.74, 8.38, 20.29], [0.44, 6.46, 19.43], [3.34, 6.46, 18.75], [0.08, 8.36, 17.91], [2.51, 8.54, 18.21], [4.43, 10.36, 33.79], [1.68, 10.35, 33.75], [3.53, 12.31, 32.72], [0.76, 12.31, 32.78], [2.58, 10.35, 31.54], [5.18, 10.35, 31.41], [1.78, 12.31, 30.48], [4.57, 12.31, 30.08], [3.4, 10.35, 29.25], [0.78, 10.35, 28.79], [1.98, 12.31, 28.02], [4.38, 12.31, 27.52], [2.54, 10.35, 26.56], [5.21, 10.35, 26.48], [3.37, 12.3, 25.3], [0.9, 12.31, 25.2], [4.29, 10.35, 24.21], [1.81, 10.36, 24.11], [5.19, 12.35, 22.92], [2.64, 12.31, 22.85], [0.75, 10.36, 21.89], [3.19, 10.36, 21.43], [4.38, 12.4, 20.64], [1.74, 12.3, 20.11], [0.62, 10.31, 19.39], [3.55, 10.35, 19.05], [0.02, 12.36, 17.74], [2.69, 12.13, 18.01], [4.43, 14.27, 33.79], [1.68, 14.27, 33.75], [3.53, 0.56, 32.72], [0.76, 0.56, 32.78], [2.58, 14.27, 31.54], [5.18, 14.27, 31.41], [1.78, 0.56, 30.48], [4.57, 0.56, 30.08], [3.4, 14.27, 29.25], [0.78, 14.27, 28.79], [1.98, 0.56, 28.02], [4.38, 0.56, 27.52], [2.54, 14.27, 26.56], [5.21, 14.27, 26.48], [3.37, 0.55, 25.3], [0.9, 0.56, 25.2], [4.29, 14.27, 24.21], [1.81, 14.28, 24.11], [5.16, 0.57, 22.91], [2.66, 0.57, 22.87], [0.81, 14.3, 21.88], [3.16, 14.31, 21.37], [4.39, 0.56, 20.6], [1.77, 0.58, 20.05], [0.47, 14.27, 19.43], [3.32, 14.27, 18.79], [0.08, 0.41, 17.56], [2.52, 0.53, 17.89]], "largest_force_eV_per_A": 0.073}, "run_times": ["structure search with the learned potential PET-MAD and D3 (229 atoms): 657 s on 16 vCPUs (AMD EPYC).", "r²SCAN+rVV10 relaxation of a slab in our DFT code, 7 runs (112 to 229 atoms): 76 to 3,954 s each on 16 vCPUs (AMD EPYC, Intel Xeon).", "r²SCAN+rVV10 single point of a slab in our DFT code, 7 runs (112 to 229 atoms): 35 to 596 s each on 16 vCPUs (AMD EPYC, Intel Xeon)."]}